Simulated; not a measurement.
{"formula": "AgAlSiTe4", "space_group": "I-4", "property": "shifts of the vibrations at Γ with pressure", "method": {"name": "harmonic modes at Γ, from force constants by displacements in r²SCAN+rVV10, in cells with 2% less and more volume, with the shape and atoms relaxed", "program": "The DFT code, with our own scripts for the modes and their slopes", "known_error": "In our tests on 14 insulators without moments, half of 62 measured slopes, all under 10 cm⁻¹ per GPa, were met within 0.4, and nine in ten within 1.1."}, "notes": ["A Grüneisen parameter is −d ln ν/d ln V, and a slope is that times the frequency over the bulk modulus, both at zero pressure and 0 K.", "Under 50 cm⁻¹ neither a Grüneisen parameter nor a slope counts as a value, since a small error in the forces can change them much.", "In our tests, two codes' Grüneisen parameters differed by up to 0.15 for lines above 170 cm⁻¹, and mostly by up to 0.4 for those from 90 to 150, and none under 90 was compared. For a line near 90 cm⁻¹ that pressure softens fast, they were −5.9 and −4.4.", "Polar modes are taken at their transverse frequencies.", "The values leave out spin–orbit coupling.", "The remaining notes are on the crystal's structure and ground state.", "r²SCAN+rVV10 puts Cu's and Ag's filled d levels too high, so such a compound's gap is typically 0.6 to 1.1 eV too narrow, and can close.", "With spin–orbit coupling a gap in r²SCAN+rVV10 is usually too narrow, so it needn't be nearer the real one than the gap without."], "structure": {"cell": {"a": 6.102, "c": 11.409}, "sites": [["Ag", "2a", 0, 0, 0], ["Al", "2c", 0, 0.5, 0.25], ["Si", "2b", 0, 0, 0.5], ["Te", "8g", 0.2169, 0.2472, 0.6352]], "relaxed_in": "r²SCAN+rVV10", "starting_structure": "a calculated one, made by putting other elements into a structure from the Materials Project or the Crystallography Open Database and relaxing it with the learned potential PET-OMat"}, "values": {"highest_mode_slope_cm-1_per_GPa": 8.4, "highest_mode_gruneisen_parameter": 0.81, "least_gruneisen_parameter_of_modes_from_50_cm-1": 0.0, "modes": [{"frequency_cm-1": 46, "symmetry": "E", "allowed_in": "Raman and infrared", "gruneisen_parameter": null, "slope_cm-1_per_GPa": null, "kinetic_energy_and_motion": "Te 61%, Ag 35%"}, {"frequency_cm-1": 67, "symmetry": "B", "allowed_in": "Raman and infrared", "gruneisen_parameter": 1.1, "slope_cm-1_per_GPa": 2.1, "kinetic_energy_and_motion": "Ag 54%, Te 38%"}, {"frequency_cm-1": 91, "symmetry": "E", "allowed_in": "Raman and infrared", "gruneisen_parameter": 0.0, "slope_cm-1_per_GPa": 0.1, "kinetic_energy_and_motion": "Te 87%"}, {"frequency_cm-1": 103, "symmetry": "B", "allowed_in": "Raman and infrared", "gruneisen_parameter": 0.3, "slope_cm-1_per_GPa": 1.0, "kinetic_energy_and_motion": "Te 88%"}, {"frequency_cm-1": 103, "symmetry": "A", "allowed_in": "Raman", "gruneisen_parameter": 1.5, "slope_cm-1_per_GPa": 4.3, "kinetic_energy_and_motion": "Te 100%"}, {"frequency_cm-1": 126, "symmetry": "E", "allowed_in": "Raman and infrared", "gruneisen_parameter": 1.9, "slope_cm-1_per_GPa": 6.8, "kinetic_energy_and_motion": "Te 53%, Ag 46%"}, {"frequency_cm-1": 133, "symmetry": "A", "allowed_in": "Raman", "gruneisen_parameter": 1.0, "slope_cm-1_per_GPa": 3.9, "kinetic_energy_and_motion": "Te 100%"}, {"frequency_cm-1": 139, "symmetry": "B", "allowed_in": "Raman and infrared", "gruneisen_parameter": 1.5, "slope_cm-1_per_GPa": 5.8, "kinetic_energy_and_motion": "Te 73%, Ag 26%"}, {"frequency_cm-1": 152, "symmetry": "A", "allowed_in": "Raman", "gruneisen_parameter": 0.7, "slope_cm-1_per_GPa": 3.0, "kinetic_energy_and_motion": "Te 100%"}, {"frequency_cm-1": 258, "symmetry": "B", "allowed_in": "Raman and infrared", "gruneisen_parameter": 0.44, "slope_cm-1_per_GPa": 3.2, "kinetic_energy_and_motion": "Al 81%, Te 16%; stretches Al–Te"}, {"frequency_cm-1": 306, "symmetry": "E", "allowed_in": "Raman and infrared", "gruneisen_parameter": 0.79, "slope_cm-1_per_GPa": 7.0, "kinetic_energy_and_motion": "Al 72%, Si 15%; stretches Al–Te"}, {"frequency_cm-1": 343, "symmetry": "E", "allowed_in": "Raman and infrared", "gruneisen_parameter": 0.54, "slope_cm-1_per_GPa": 5.3, "kinetic_energy_and_motion": "Si 73%, Al 17%; stretches Si–Te"}, {"frequency_cm-1": 363, "symmetry": "B", "allowed_in": "Raman and infrared", "gruneisen_parameter": 0.81, "slope_cm-1_per_GPa": 8.4, "kinetic_energy_and_motion": "Si 86%; stretches Si–Te"}], "bulk_modulus_GPa": 35, "percent_change_of_axes_for_1_percent_of_volume": {"a": 0.38, "c": 0.24}}, "ground_state": {"method": "r²SCAN+rVV10", "program": "dft", "energy_above_hull_meV_per_atom": 0, "magnetic_order": "none"}, "notes_on_the_results": {"notes": ["A separate calculation of its harmonic spectrum, by frozen waves, found no imaginary mode at its own wavevectors."]}, "run_times": {"this_property": ["r²SCAN+rVV10 relaxation in a fixed cell, 7 runs (7 atoms, 200 k-points): from 8 s (1 step) to 21 s (2 steps) on 16 vCPUs, summing to 89 s.", "r²SCAN+rVV10 finite-difference Γ-point phonons with their ground state, 3 runs (7 atoms, 75 k-points): 52 to 82 s each on 16 vCPUs (Intel Xeon), summing to 3.6 min.", "Together these used 81 vCPU-minutes."]}}